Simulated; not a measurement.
{"formula": "FePd3As2", "space_group": "C2/m", "property": "relaxed structure and formation energy", "method": {"name": "r²SCAN", "program": "dft", "known_error": "On magnetic metals in our tests, it missed measured formation enthalpies by 0.08 eV per atom and volumes by 2% on average. Its competing phases and elements may have used any of our builds. Put on one zero, their energies agreed within 0.13 meV per atom in nine of ten, but about one magnetic run in fifty ended in another state."}, "notes": ["A learned potential took the relaxation's first steps, and DFT finished it. No distortion of lower symmetry was looked for, except any that an order of spins or orbitals brings, so the crystal may be unstable against one.", "The hull is built from a list of measured and predicted phases of these elements, in the same method. Most of those were relaxed by a learned potential and then loosely by DFT, which in a few left the potential's cell as it was.", "In our tests the cohesive energies of 22 transition metals missed by 0.4 eV per atom on average, and a compound carries its elements' errors in proportion.", "The states at the Fermi level are averaged over about 0.1 eV.", "A label such as Pd1 counts that element's sites, in the structure's order.", "r²SCAN puts the magnetic metals Cr, Fe and Co too low in energy beside many of their compounds, so one that has been made can seem unstable, most of all where that element is among its competing phases. In our tests, the formation energies of CoSb, Co₂P, Zr₂Co, HfCo₂, FeGe, FeSi and Cr₃Si lay about 0.1 to 0.2 eV per atom above measured ones, but those of Pt's alloys with Cr or Fe (CrPt₃, FePt, FePt₃ and Fe₃Pt) lay about as far below.", "r²SCAN can give a metal moments that are too large, or that the real one lacks, and can choose the wrong order."], "values": {"formation_energy_eV_per_atom": -0.263, "energy_above_hull_meV_per_atom": 45, "cohesive_energy_eV_per_atom": 4.05, "band_gap_eV": 0.0, "states_at_fermi_level_per_eV_per_atom": 0.28, "unenhanced_sommerfeld_coefficient_mJ_per_K2_per_mol_of_atoms": 0.66, "density_g_per_cm3": 9.46, "volume_Å3_per_atom": 15.36, "magnetic_order": "antiferromagnetic", "kind_of_order_is_decided_in_this_method": true, "net_moment_μB_per_formula_unit": 0.0, "dimensions_of_bonding": 3, "is_polar": false, "nearest_neighbours_Å": {"Fe–As": 2.36, "Pd–As": 2.44}, "neighbours": {"Fe": "4 As (2 at 2.36 and 2 at 2.37 Å), 2 Fe at 2.68 and 2.70 Å and 6 Pd (2 at 2.81, 2 at 2.88 and 2 at 2.90 Å) [FeAs₄ tetrahedron, angles 101 to 117°]", "Pd1": "4 As (2 at 2.55 and 2 at 2.57 Å), 6 Pd at 2.69 to 3.00 Å and 2 Fe at 2.81 Å [PdAs₄ tetrahedron, angles 104 to 117°]", "Pd2": "5 As (4 at 2.44 to 2.78 and 1 at 3.14 Å), 2 Fe at 2.88 Å and 3 Pd (2 at 2.96 and 1 at 3.02 Å) [1 more As at 3.69 Å]", "Pd3": "5 As (4 at 2.44 to 2.78 and 1 at 3.17 Å), 2 Fe at 2.90 Å and 3 Pd (2 at 3.00 and 1 at 3.02 Å) [1 more As at 3.69 Å]", "As1": "2 Fe at 2.37 Å and 7 Pd (6 at 2.44 to 2.78 and 1 at 3.14 Å)", "As2": "2 Fe at 2.36 Å and 7 Pd (6 at 2.44 to 2.78 and 1 at 3.17 Å)"}, "lowest_mixture_of_other_formulas": [{"formula": "Pd7As3", "space_group": "R-3", "share_of_atoms": 0.617, "formation_energy_eV_per_atom": -0.376, "structure_is_by_analogy": true}, {"formula": "PdAs2", "space_group": "Pa-3", "share_of_atoms": 0.204, "formation_energy_eV_per_atom": -0.345, "structure_is_from": "the Materials Project"}, {"formula": "Fe14As", "space_group": "P-1", "share_of_atoms": 0.179, "formation_energy_eV_per_atom": -0.029, "structure_is_from": "our own calculations"}], "energy_above_that_mixture_meV_per_atom": 45}, "structure": {"cell": {"a": 13.177, "b": 5.383, "c": 5.62, "beta": 112.39}, "sites": [["Fe", "4g", 0, 0.2492, 0], ["Pd", "4h", 0, 0.2496, 0.5], ["Pd", "4i", 0.1785, 0, 0.925], ["Pd", "4i", 0.3185, 0, 0.6075], ["As", "4i", 0.1241, 0, 0.3294], ["As", "4i", 0.3785, 0, 0.1118]], "relaxed_in": "r²SCAN", "before_relaxation": {"source": "a calculated one from the Alexandria database", "space_group": "Ibam", "cell": {"a": 5.497, "b": 12.34, "c": 5.428}, "sites": [["Fe", "4a", 0, 0, 0.25], ["Pd", "4b", 0.5, 0, 0.25], ["Pd", "8j", 0.2445, 0.1831, 0], ["As", "8j", 0.2112, 0.88, 0]]}}, "notes_on_the_results": {"notes": ["The crystal's relaxation began in space group Ibam with 12 atoms in the primitive cell, and didn't keep that symmetry.", "Through its 4 As, Fe shares edges with 2 Fe and 6 Pd, and corners with 16 Pd. Through its 4 As, Pd1 shares edges with 2 Fe and 6 Pd, and corners with 4 Fe and 12 Pd (Pd–As–Pd 115 to 139°). Through their 5 As, Pd2 and Pd3 each share edges with 2 Fe and 10 Pd, and corners with 6 Fe and 10 Pd (Pd–As–Pd 115 to 153°).", "The formation energy is relative to ferromagnetic bcc Fe, fcc Pd (ferromagnetic in r²SCAN, unlike the real metal; the moments lower that metal by about 10 meV per Pd atom) and black As (not its usual form).", "No other structure of this formula was found to lie lower."]}, "run_times": {"relaxation_and_ground_state": ["The learned potential PET-OMat, first guess at the structure, which DFT may not use (12 atoms): 8 s on 4 vCPUs (AMD EPYC).", "r²SCAN single point, 6 runs (12 atoms): from 15 s (256 k-points, light settings) to 33 s (200 k-points, spin-polarised, light settings) on 4 vCPUs (AMD EPYC), summing to 2.4 min.", "r²SCAN single point, 22 runs: from 11 s (12 atoms, 240 k-points, spin-polarised, light settings) to 78 s (24 atoms, 240 k-points, spin-polarised) on 16 vCPUs (AMD EPYC), summing to 13 min.", "r²SCAN relaxation, 8 runs: from 11 s (12 atoms, 200 k-points, 5 steps) to 89 s (24 atoms, 98 k-points, spin-polarised, 8 steps) on 16 vCPUs (AMD EPYC), summing to 6.5 min.", "r²SCAN single point with band energies (24 atoms, 240 k-points, bands at 183 k-points, spin-polarised): 94 s on 16 vCPUs (AMD EPYC).", "Together these used 5.9 vCPU-hours."]}}